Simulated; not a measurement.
{"formula": "La2ScSb3", "space_group": "C2/m", "property": "orbital make-up of the electronic states", "method": {"name": "r²SCAN+rVV10, with Löwdin's projections of the states", "program": "our DFT code", "known_error": "In our tests on 61 crystals, our DFT code and VASP agreed within 0.05 eV on a centre and 1 point on a share nine times in ten, but another choice of orbitals often changes a share by 10 to 60% of itself, and typically moves a centre by 0.1 eV, or by 0.3 for an early metal's d and 0.7 for a metal's p."}, "notes": ["Our DFT code projects the states on free atoms' orbitals, made orthogonal by Löwdin's method, and our own script averages over energy, so counts and shares are approximate.", "A shell's centre is the mean energy of the middle 80% of its filled states, over all its element's atoms, and its marks are the means around their 10% and 90% points. Its count includes its share of the bonds, so a formally empty shell has one too.", "Energies are from the Fermi level, and states are counted down to −12 eV, or −17 for La 5d, Sc 3d, Sb 5s and Sb 5p. A shell may have gaps between its marks, so its centre is a mean and needn't be a level. Weight in a distant band can pull a mark far out, and the centre too.", "Densities of states are of both spins, and are converged to about 5%, except beside narrow peaks and in dips. Those at the Fermi level are averaged over about 0.1 eV, so beside a steep edge they take in its tail.", "The rest of the states lies in shells that aren't named, such as most elements' outer s, or in no orbital, as between the atoms. Most metals' empty p shells aren't projected on, so their neighbours' counts and shares take in part of that weight.", "The d shells of La and Sc are wide enough to take in part of the neighbours' states, so their weight in the filled states and at the Fermi level can be too high.", "The f shell of La is empty in the free atom, so its count is mixed in from other states, and its weight in the filled states and at the Fermi level depends much on the projection.", "These states are calculated without spin–orbit coupling, which would split Sb 5p."], "values": {"filled_shells": {"La 5d": {"electrons_per_atom": 2.0, "centre_eV": null, "lower_mark_eV": null, "upper_mark_eV": -0.9}, "La 4f": {"electrons_per_atom": 0.2, "centre_eV": -1.28, "lower_mark_eV": -4.0, "upper_mark_eV": -0.4}, "Sc 3d": {"electrons_per_atom": 1.7, "centre_eV": -1.68, "lower_mark_eV": null, "upper_mark_eV": -0.9}, "Sb 5s": {"electrons_per_atom": 1.5, "centre_eV": -8.69, "lower_mark_eV": -9.2, "upper_mark_eV": -8.0}, "Sb 5p": {"electrons_per_atom": 3.8, "centre_eV": -1.89, "lower_mark_eV": -3.2, "upper_mark_eV": -0.9}}, "states_at_the_fermi_level_per_eV_per_atom": 0.12, "mean_states_per_eV_per_atom_in_ranges_from_the_fermi_level": {"−1.5 to 0 eV": 0.74, "−0.3 to 0 eV": 0.11, "0 to 0.3 eV": 0.12, "0 to 1.5 eV": 0.4}, "shares_at_the_fermi_level_percent": {"Sb 5p": 38, "La 5d": 37, "Sc 3d": 14, "La 4f": 8, "the rest": 3}, "states_at_the_fermi_level_per_eV_per_atom_of_its_element": {"La 5d": 0.13, "La 4f": 0.028, "Sc 3d": 0.099, "Sb 5s": 0.0, "Sb 5p": 0.088}}, "structure": {"cell": {"a": 7.745, "b": 13.417, "c": 7.73, "beta": 109.65}, "sites": [["La", "2a", 0, 0, 0], ["La", "2d", 0, 0.5, 0.5], ["La", "4g", 0, 0.3379, 0], ["Sc", "4h", 0, 0.1683, 0.5], ["Sb", "4i", 0.2268, 0, 0.7277], ["Sb", "8j", 0.248, 0.1742, 0.2669]], "relaxed_in": "r²SCAN+rVV10", "starting_structure": "a calculated one from the Alexandria database"}, "ground_state": {"method": "r²SCAN+rVV10", "program": "our DFT code", "energy_above_hull_meV_per_atom": 49, "magnetic_order": "none"}, "notes_on_the_results": {"notes": ["Part of La 5d lies far down, among the s bands, which pull its lower mark down to −7.5 eV, and can pull its centre too, which comes out at −2.30 eV, so neither is given as a value.", "Part of Sc 3d lies far down, among the s bands, which pull its lower mark down to −5.2 eV, so that isn't given as a value.", "Within 1.5 eV of the Fermi level the density of states, per eV and atom and averaged over about 0.1 eV, is highest (1.85) at the lower end of that range. Within 1.5 eV of the Fermi level it is lowest (0.10) at −0.10 eV."]}, "run_times": {"this_property": ["Our DFT code, r²SCAN+rVV10 single point with density of states (12 atoms, 180 k-points, 900-point k-mesh for the density of states): 63 s on 16 vCPUs (AMD EPYC)."]}}